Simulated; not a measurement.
{"formula": "MnFe3Ga", "space_group": "P2_1/m", "property": "a calculation that gave no result", "of": {"calculation": "magnetocrystalline anisotropy", "settings": {"functional": "r2SCAN", "self-consistent": false}}, "method": {"name": "magnetocrystalline anisotropy, for the crystal as relaxed in r²SCAN", "program": "dft"}, "notes": ["The remaining notes are on the crystal's structure and ground state.", "r²SCAN puts the magnetic metals Cr, Fe and Co too low in energy beside many of their compounds, so one that has been made can seem unstable, most of all where that element is among its competing phases.", "r²SCAN can give a metal moments that are too large, or that the real one lacks, and can choose the wrong order."], "structure": {"cell": {"a": 4.782, "b": 4.182, "c": 6.459, "beta": 102.34}, "sites": [["Mn", "2e", 0.0382, 0.25, 0.3657], ["Fe", "2e", 0.2468, 0.25, 0.7701], ["Fe", "2e", 0.6342, 0.25, 0.5685], ["Fe", "2e", 0.8544, 0.25, 0.9529], ["Ga", "2e", 0.4509, 0.25, 0.1746]], "relaxed_in": "r²SCAN", "starting_structure": "a calculated one from the Alexandria database"}, "ground_state": {"method": "r²SCAN", "program": "dft", "energy_above_hull_meV_per_atom": 82, "magnetic_order": "ferromagnetic"}, "notes_on_the_results": {"notes": ["The anisotropy is not settled, since the spins' response to spin–orbit coupling comes out unstable. An unstable response may be the method's fault, or the calculated collinear order may be no minimum."]}, "run_times": {"this_calculation": ["r²SCAN single point with force-theorem magnetic anisotropy, stopped by an error, 3 runs (10 atoms, 288 k-points, spin-polarised): 52 s to 1.9 min each on 16 vCPUs (AMD EPYC), summing to 3.7 min."]}}